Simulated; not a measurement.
{"series": "The ions of Co(PF3)ₙ, in the gas", "what_changes": "the number of PF3 ligands, n", "about": "These values are gathered from the members' own records, and the series may have further members that aren't given here. A pair of members is compared in the methods that have both. The methods disagree on it if two put it in opposite orders, each by more than any stated margin, and it's otherwise too close to tell if one is within that margin. Signs are counted likewise. A percentage is null where the mean size is within the margin. Agreement between methods doesn't show that they're right.", "quantities": [{"quantity": "the vertical ionisation energy, in eV", "methods_and_checks": ["Single points in PySCF, in a triple-zeta basis with diffuse functions (quadruple zeta for CCSD(T)), on ωB97X-D3(BJ) structures, with a shared spin–orbit shift and, unless the value is vertical, zero-point energy. A member may never have been made. The check that follows covers only the members that are marked as within it. On 24 measured vertical ionisation energies of transition metals' compounds (d⁰ and d¹⁰ halides and oxides, metallocenes and two carbonyls), ωB97M-V is off by a mean of 0.22 eV (2.3%), which passes the limit of 5% that was set beforehand, as do its trends."], "members": [{"member": "Co(PF3)2", "note": "The double hybrid lies 0.60 eV outside the other functionals' range for this value. Either side may be wrong, as where one determinant describes a species badly. In the reference determinant of B2GP-PLYP-D3(BJ), Co(PF3)2 is a mixture of spins (⟨S²⟩ is 1.59, against 0.75 for a pure doublet), which makes B2GP-PLYP-D3(BJ) less sure. Its own record has more doubts.", "ωB97M-V": 7.39, "PBE0-D3(BJ)": 7.39, "r²SCAN-D4": 7.64, "B2GP-PLYP-D3(BJ)": 6.78}, {"member": "Co(PF3)3", "note": "In the reference determinant of B2GP-PLYP-D3(BJ), Co(PF3)3 is a mixture of spins (⟨S²⟩ is 1.05, against 0.75 for a pure doublet), which makes B2GP-PLYP-D3(BJ) less sure.", "ωB97M-V": 8.18, "PBE0-D3(BJ)": 8.23, "r²SCAN-D4": 8.4, "B2GP-PLYP-D3(BJ)": 8.82}], "agreement": {"margin": 0.05, "all methods": {"on_each_member's_sign": {"agree": 2, "disagree": 0}, "on_each_pair's_order": {"agree": 1, "disagree": 0}}, "PBE0-D3(BJ) against ωB97M-V": {"on_each_member's_sign": {"agree": 2, "disagree": 0}, "on_each_pair's_order": {"agree": 1, "disagree": 0}, "mean_difference": 0.025, "mean_absolute_difference_as_percent_of_the_mean_size": 0.3, "mean_absolute_difference_in_changes_between_members_as_percent_of_their_mean_size": 6.3}, "r²SCAN-D4 against ωB97M-V": {"on_each_member's_sign": {"agree": 2, "disagree": 0}, "on_each_pair's_order": {"agree": 1, "disagree": 0}, "mean_difference": 0.235, "mean_absolute_difference_as_percent_of_the_mean_size": 3.0, "mean_absolute_difference_in_changes_between_members_as_percent_of_their_mean_size": 3.8}, "B2GP-PLYP-D3(BJ) against ωB97M-V": {"on_each_member's_sign": {"agree": 2, "disagree": 0}, "on_each_pair's_order": {"agree": 1, "disagree": 0}, "mean_difference": 0.015, "mean_absolute_difference_as_percent_of_the_mean_size": 8.0, "mean_absolute_difference_in_changes_between_members_as_percent_of_their_mean_size": 158.2}}}, {"quantity": "the adiabatic ionisation energy, in eV", "methods_and_checks": ["Single points in PySCF, in a triple-zeta basis with diffuse functions (quadruple zeta for CCSD(T)), on ωB97X-D3(BJ) structures, with a shared spin–orbit shift and, unless the value is vertical, zero-point energy. A member may never have been made. Each ion has the lowest form that any start reached. Other isomers weren't searched for, and may lie lower. The check that follows covers only the members that are marked as within it. On 23 measured adiabatic ionisation energies of transition metals' compounds (small oxides, carbonyls, Cp compounds and three monofluorides), ωB97M-V is off by a mean of 0.22 eV (2.9%), which passes the limit of 5% that was set beforehand, as do its trends."], "members": [{"member": "Co(PF3)2", "note": "The double hybrid lies 0.61 eV outside the other functionals' range for this value. Either side may be wrong, as where one determinant describes a species badly. In the reference determinant of B2GP-PLYP-D3(BJ), Co(PF3)2 is a mixture of spins (⟨S²⟩ is 1.59, against 0.75 for a pure doublet), which makes B2GP-PLYP-D3(BJ) less sure. Its own record has more doubts.", "ωB97M-V": 6.48, "PBE0-D3(BJ)": 6.49, "r²SCAN-D4": 6.9, "B2GP-PLYP-D3(BJ)": 5.87}, {"member": "Co(PF3)3", "note": "In the reference determinant of B2GP-PLYP-D3(BJ), Co(PF3)3 is a mixture of spins (⟨S²⟩ is 1.05, against 0.75 for a pure doublet), which makes B2GP-PLYP-D3(BJ) less sure.", "ωB97M-V": 7.11, "PBE0-D3(BJ)": 7.17, "r²SCAN-D4": 7.49, "B2GP-PLYP-D3(BJ)": 7.77}], "agreement": {"margin": 0.05, "all methods": {"on_each_member's_sign": {"agree": 2, "disagree": 0}, "on_each_pair's_order": {"agree": 1, "disagree": 0}}, "PBE0-D3(BJ) against ωB97M-V": {"on_each_member's_sign": {"agree": 2, "disagree": 0}, "on_each_pair's_order": {"agree": 1, "disagree": 0}, "mean_difference": 0.035, "mean_absolute_difference_as_percent_of_the_mean_size": 0.5, "mean_absolute_difference_in_changes_between_members_as_percent_of_their_mean_size": 7.9}, "r²SCAN-D4 against ωB97M-V": {"on_each_member's_sign": {"agree": 2, "disagree": 0}, "on_each_pair's_order": {"agree": 1, "disagree": 0}, "mean_difference": 0.4, "mean_absolute_difference_as_percent_of_the_mean_size": 5.9, "mean_absolute_difference_in_changes_between_members_as_percent_of_their_mean_size": 6.3}, "B2GP-PLYP-D3(BJ) against ωB97M-V": {"on_each_member's_sign": {"agree": 2, "disagree": 0}, "on_each_pair's_order": {"agree": 1, "disagree": 0}, "mean_difference": 0.025, "mean_absolute_difference_as_percent_of_the_mean_size": 9.3, "mean_absolute_difference_in_changes_between_members_as_percent_of_their_mean_size": 201.6}}}, {"quantity": "the adiabatic electron affinity, in eV", "methods_and_checks": ["Single points in PySCF, in a triple-zeta basis with diffuse functions (quadruple zeta for CCSD(T)), on ωB97X-D3(BJ) structures, with a shared spin–orbit shift and, unless the value is vertical, zero-point energy. A member may never have been made. Each ion has the lowest form that any start reached. Other isomers weren't searched for, and may lie lower. The check that follows covers only the members that are marked as within it. On 36 measured adiabatic electron affinities of transition metals' compounds (mostly oxides and carbonyls, with only two halides), ωB97M-V is off by a mean of 0.20 eV (9.8%), which passes the limit of 12% that was set beforehand, as do its trends."], "members": [{"member": "Co(PF3)2", "note": "The methods disagree on the spin of Co(PF3)2⁻: the triplet is lower in B2GP-PLYP-D3(BJ), by up to 0.95 eV. The relaxed Co(PF3)2⁻ is taken as the singlet in every method. In B2GP-PLYP-D3(BJ) the adiabatic affinity is above the vertical detachment energy, by up to 0.30 eV in electronic energy, which a method's own lowest structures and states couldn't give. These are single points on ωB97X-D3(BJ)'s, so at least one of the two values is poor there. Its own record has more doubts.", "ωB97M-V": 1.11, "PBE0-D3(BJ)": 1.19, "r²SCAN-D4": 1.69, "B2GP-PLYP-D3(BJ)": 1.74}, {"member": "Co(PF3)3", "note": "The double hybrid lies 2.33 eV outside the other functionals' range for this value. Either side may be wrong, as where one determinant describes a species badly. In the reference determinant of B2GP-PLYP-D3(BJ), Co(PF3)3 is a mixture of spins (⟨S²⟩ is 1.05, against 0.75 for a pure doublet), which makes B2GP-PLYP-D3(BJ) less sure.", "ωB97M-V": 2.17, "PBE0-D3(BJ)": 2.16, "r²SCAN-D4": 2.67, "B2GP-PLYP-D3(BJ)": 5.0}], "agreement": {"margin": 0.05, "all methods": {"on_each_member's_sign": {"agree": 2, "disagree": 0}, "on_each_pair's_order": {"agree": 1, "disagree": 0}}, "PBE0-D3(BJ) against ωB97M-V": {"on_each_member's_sign": {"agree": 2, "disagree": 0}, "on_each_pair's_order": {"agree": 1, "disagree": 0}, "mean_difference": 0.035, "mean_absolute_difference_as_percent_of_the_mean_size": 2.7, "mean_absolute_difference_in_changes_between_members_as_percent_of_their_mean_size": 8.5}, "r²SCAN-D4 against ωB97M-V": {"on_each_member's_sign": {"agree": 2, "disagree": 0}, "on_each_pair's_order": {"agree": 1, "disagree": 0}, "mean_difference": 0.54, "mean_absolute_difference_as_percent_of_the_mean_size": 32.9, "mean_absolute_difference_in_changes_between_members_as_percent_of_their_mean_size": 7.5}, "B2GP-PLYP-D3(BJ) against ωB97M-V": {"on_each_member's_sign": {"agree": 2, "disagree": 0}, "on_each_pair's_order": {"agree": 1, "disagree": 0}, "mean_difference": 1.73, "mean_absolute_difference_as_percent_of_the_mean_size": 105.5, "mean_absolute_difference_in_changes_between_members_as_percent_of_their_mean_size": 207.5}}}, {"quantity": "the peak of the total cross section for ionisation by electrons, in Å²", "methods_and_checks": ["The binary-encounter-Bethe (BEB) model, on PySCF's Hartree–Fock orbitals with its threshold moved to DFT's ionisation energy, or on G₀W₀'s levels from ωB97X-D3(BJ). Both have core potentials beyond Ne. On 1 measured peak cross section of a transition metal's compound, BEB on Hartree–Fock's levels is off by 0.30 Å² (2.0%), but that is too few to judge."], "members": [{"member": "Co(PF3)2", "note": "In the reference determinant of B2GP-PLYP-D3(BJ), Co(PF3)2 is a mixture of spins (⟨S²⟩ is 1.59, against 0.75 for a pure doublet), which makes B2GP-PLYP-D3(BJ) less sure. In B2GP-PLYP-D3(BJ), Co(PF3)2 slid away from the electronic state that it started in.", "BEB on Hartree–Fock's levels": 13.5, "BEB on G₀W₀'s levels": 16.9}, {"member": "Co(PF3)3", "note": "In the reference determinant of B2GP-PLYP-D3(BJ), Co(PF3)3 is a mixture of spins (⟨S²⟩ is 1.05, against 0.75 for a pure doublet), which makes B2GP-PLYP-D3(BJ) less sure.", "BEB on Hartree–Fock's levels": 17.4, "BEB on G₀W₀'s levels": 21.9}], "agreement": {"BEB on G₀W₀'s levels against BEB on Hartree–Fock's levels": {"on_each_member's_sign": {"agree": 2, "disagree": 0}, "on_each_pair's_order": {"agree": 1, "disagree": 0}, "mean_difference": 3.95, "mean_absolute_difference_as_percent_of_the_mean_size": 25.6, "mean_absolute_difference_in_changes_between_members_as_percent_of_their_mean_size": 28.2}}}, {"quantity": "the mean static electronic polarisability, in Å³", "methods_and_checks": ["ωB97M-V without its VV10 term, in PySCF, with all electrons in x2c-TZVPPall and diffuse functions. The polarisability is the electronic part alone, from the dipole in small static fields. The check that follows covers only the members that are marked as within it. On 16 measured polarisabilities (of hydrides, halides, three metallocenes and OsO4), ωB97M-V is off by a mean of 0.31 Å³ (3.6%), which passes the limit of 6% that was set beforehand, as do its trends."], "members": [{"member": "Co(PF3)2", "note": "In the reference determinant of B2GP-PLYP-D3(BJ), Co(PF3)2 is a mixture of spins (⟨S²⟩ is 1.59, against 0.75 for a pure doublet), which makes B2GP-PLYP-D3(BJ) less sure. In B2GP-PLYP-D3(BJ), Co(PF3)2 slid away from the electronic state that it started in.", "ωB97M-V": 13.1}, {"member": "Co(PF3)3", "note": "In the reference determinant of B2GP-PLYP-D3(BJ), Co(PF3)3 is a mixture of spins (⟨S²⟩ is 1.05, against 0.75 for a pure doublet), which makes B2GP-PLYP-D3(BJ) less sure.", "ωB97M-V": 15.4}]}]}